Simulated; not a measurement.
{"formula": "La2GdB10O19", "space_group": "C2", "property": "relaxed structure and formation energy", "method": {"name": "r²SCAN", "program": "dft", "known_error": "On oxides and halides in our tests, it missed measured formation enthalpies by 0.07 eV per atom and volumes by 1% on average. Its competing phases and elements may have used any of our builds. Put on one zero, their energies agreed within 0.13 meV per atom in nine of ten, but about one magnetic run in fifty ended in another state."}, "notes": ["A learned potential took the relaxation's first steps, and DFT finished it. No distortion of lower symmetry was looked for, except any that an order of spins or orbitals brings, so the crystal may be unstable against one.", "The hull is built from a list of measured and predicted phases of these elements, in the same method. Most of those were relaxed by a learned potential and then loosely by DFT, which in a few left the potential's cell as it was.", "A label such as B1 counts that element's sites, in the structure's order.", "The gap in r²SCAN is typically 20 to 30% too narrow, by our tests.", "r²SCAN can choose the wrong magnetic order, or give one to a crystal that really has none."], "caution": "Some of these results are doubtful; see the notes after them.", "structure": {"cell": {"a": 10.925, "b": 6.594, "c": 9.145, "beta": 92.23}, "sites": [["La", "4c", 0.1599, 0, 0.6386], ["Gd", "2a", 0, 0.1911, 0], ["B", "4c", 0.0325, 0.6761, 0.3813], ["B", "4c", 0.0721, 0.3119, 0.3774], ["B", "4c", 0.1124, 0.4489, 0.7641], ["B", "4c", 0.1732, 0.9835, 0.3007], ["B", "4c", 0.2282, 0.9829, 0.0342], ["O", "2b", 0, 0.2403, 0.5], ["O", "4c", 0.0119, 0.2975, 0.7552], ["O", "4c", 0.0751, 0.8806, 0.3788], ["O", "4c", 0.0714, 0.6477, 0.714], ["O", "4c", 0.1187, 0.5188, 0.3898], ["O", "4c", 0.1417, 0.0025, 0.1425], ["O", "4c", 0.1499, 0.4527, 0.9257], ["O", "4c", 0.1815, 0.1864, 0.3679], ["O", "4c", 0.1803, 0.0102, 0.8984], ["O", "4c", 0.214, 0.3723, 0.6814]], "relaxed_in": "r²SCAN", "before_relaxation": {"source": "a guess, made by putting other elements into another crystal's structure, and relaxing or resizing it with learned potentials", "space_group": "C2", "cell": {"a": 11.002, "b": 6.572, "c": 9.137, "beta": 91.69}, "sites": [["La", "4c", 0.1621, 0, 0.635], ["Gd", "2a", 0, 0.1851, 0], ["B", "4c", 0.0373, 0.6761, 0.3372], ["B", "4c", 0.0681, 0.3078, 0.3745], ["B", "4c", 0.1162, 0.4365, 0.7686], ["B", "4c", 0.1721, 0.9858, 0.2952], ["B", "4c", 0.2302, 0.9764, 0.0291], ["O", "2b", 0, 0.2388, 0.5], ["O", "4c", 0.0154, 0.2878, 0.7553], ["O", "4c", 0.0679, 0.8764, 0.3655], ["O", "4c", 0.0748, 0.642, 0.7224], ["O", "4c", 0.1126, 0.5223, 0.3822], ["O", "4c", 0.1447, 0.0046, 0.1379], ["O", "4c", 0.1501, 0.4386, 0.9291], ["O", "4c", 0.179, 0.1853, 0.3669], ["O", "4c", 0.1843, 0.0004, 0.8924], ["O", "4c", 0.2175, 0.3686, 0.6816]]}}, "values": {"formation_energy_eV_per_atom": -2.887, "energy_above_hull_meV_per_atom": 42, "cohesive_energy_eV_per_atom": 6.88, "band_gap_eV": 1.25, "gap_is_direct": false, "least_direct_gap_eV": 2.27, "density_g_per_cm3": 4.27, "volume_Å3_per_atom": 10.29, "magnetic_order": "ferromagnetic", "kind_of_order_is_decided_in_this_method": false, "net_moment_μB_per_formula_unit": 8.0, "dimensions_of_bonding": 3, "is_polar": true, "nearest_neighbours_Å": {"B–O": 1.34, "Gd–O": 2.34, "La–O": 2.38}, "neighbours": {"La": "10 O at 2.38 to 2.78 Å [1 more O at 3.39 Å]", "Gd": "8 O at 2.34 to 2.51 Å", "B1": "3 O (1 at 1.40, 1 at 1.42 and 1 at 1.43 Å)", "B2, B3 and B4": "4 O at 1.44 to 1.52 Å", "B5": "3 O (1 at 1.34, 1 at 1.38 and 1 at 1.40 Å)", "O1, O3 and O8": "2 B at 1.43 to 1.48 Å (120 to 143° apart) and 2 La at 2.64 to 2.78 Å", "O2": "2 B at 1.48 and 1.49 Å (116° apart), 1 Gd at 2.35 Å and 1 La at 2.78 Å", "O4, O5 and O10": "2 B at 1.40 to 1.46 Å (116 to 123° apart) and 1 La at 2.45 to 2.62 Å", "O6 and O7": "2 B at 1.38 to 1.52 Å (119 to 123° apart) and 1 Gd at 2.34 to 2.49 Å", "O9": "1 B at 1.34 Å, 1 La at 2.38 Å and 1 Gd at 2.51 Å"}, "shortest_distances_of_other_pairs_Å": {"La–B": 3.0}, "lowest_mixture_of_other_formulas": [{"formula": "LaB5O9", "space_group": "P2_1/c", "share_of_atoms": 0.508, "formation_energy_eV_per_atom": -2.86, "structure_is_from": "the Materials Project"}, {"formula": "La4B14O27", "space_group": "C2/c", "share_of_atoms": 0.322, "formation_energy_eV_per_atom": -2.945, "structure_is_from": "the Materials Project"}, {"formula": "GdBO3", "space_group": "C2/c", "share_of_atoms": 0.156, "formation_energy_eV_per_atom": -3.31, "structure_is_from": "the Materials Project"}, {"formula": "B6O", "space_group": "R-3m", "share_of_atoms": 0.014, "formation_energy_eV_per_atom": -0.753, "structure_is_from": "the Materials Project"}], "energy_above_that_mixture_meV_per_atom": 42}, "notes_on_the_results": {"notes": ["Another state ties with parallel spins, which are shown by convention.", "The lowest orders that were compared lie within 1 meV per magnetic atom of each other, so in this method the crystal would order only below about 10 K, if at all, unless other pairs of spins couple more strongly.", "The crystal's relaxation moved far from the starting structure.", "Through its 10 O, La shares a face with 1 La, edges with 1 Gd and 6 B, and corners with 2 La and 7 B. Through its 8 O, Gd shares edges with 2 La and 4 B, and corners with 6 B. Through its 3 to 4 O, each B shares edges with 0 to 3 La and 0 to 1 Gd, and corners with 0 to 3 La, 0 to 1 Gd and 2 to 4 B (B–O–B 116 to 143°).", "The formation energy is relative to double hcp La, ferromagnetic hcp Gd, α-rhombohedral B and O₂ molecules.", "Another structure of this formula, one built by analogy with a form of CaLa₂B₁₀O₁₉, in space group C2 too but with its atoms arranged differently, lies 15 meV per atom above the crystal.", "The magnetic order is undecided, since the lowest states are too close to rank with confidence.", "The band gap runs from the top of the valence bands at a point near k = (0, 0.4, 0.44) in the majority spin to the bottom of the conduction bands at Γ in the other. The least direct gap within one spin lies at a point near k = (0, 0.36, 0.38). Here k is in the reciprocal axes of the conventional cell."]}, "run_times": {"relaxation_and_ground_state": ["The learned potential PET-OMat, first guess at the structure, which DFT may not use (32 atoms): 19 s on 4 vCPUs (AMD EPYC).", "r²SCAN single point, 13 runs (spin-polarised): from 14 s (32 atoms, 32 k-points, light settings) to 82 s (64 atoms, 64 k-points) on 16 vCPUs (Intel Xeon), summing to 7.6 min.", "r²SCAN relaxation (32 atoms, 120 k-points, spin-polarised, 21 steps): 6.5 min on 16 vCPUs (Intel Xeon).", "r²SCAN single point with band energies, 2 runs (32 atoms, 128 k-points, spin-polarised): 63 s (bands at 29 k-points) and 93 s (bands at 75 k-points) on 16 vCPUs (Intel Xeon).", "Together these used 4.5 vCPU-hours."]}}